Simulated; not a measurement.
{"formula": "CaNp4O12", "space_group": "C2/m", "property": "magnetic ground state among collinear orders", "method": {"name": "r²SCAN+U (U = 1 eV on Np)", "program": "dft", "known_error": "Our tests don't give its error for the magnetic order of a compound of Np or Pu, and it can choose the wrong order, or give one to a crystal that really has none."}, "notes": ["The moments are spins alone, and a site's is that within a sphere whose radius is about 0.4 of its atom's shortest bond.", "A label such as Np1 counts that element's sites, in the structure's order.", "The values with spin–orbit coupling rest on a further run, with no atom moved and the spins started along c. All the others leave it out. A small change in an actinide's spin doesn't show that the coupling matters little.", "The moments on neptunium are the spins alone, without the orbital moment, which opposes the spin and is usually as large or larger. The real moments on neptunium, and their order, may be quite different, or they may vanish.", "With spin–orbit coupling a gap in r²SCAN+U is usually too narrow, so it needn't be nearer the real one than the gap without.", "With a U, an order of the f orbitals can distort a crystal far more than it really does."], "caution": "Some of these results are doubtful; see the notes after them.", "structure": {"cell": {"a": 11.31, "b": 8.251, "c": 8.084, "beta": 132.66}, "sites": [["Ca", "2a", 0, 0, 0], ["Np", "4e", 0.25, 0.25, 0], ["Np", "4f", 0.25, 0.25, 0.5], ["O", "4i", 0.214, 0, 0.4039], ["O", "4i", 0.2356, 0, 0.0427], ["O", "8j", 0.0246, 0.2519, 0.8361], ["O", "8j", 0.2068, 0.2115, 0.6972]], "relaxed_in": "r²SCAN+U (U = 1 eV on Np)", "starting_structure": "a calculated one from the Alexandria database"}, "values": {"magnetic_order": "antiferromagnetic", "kind_of_order_is_decided_in_this_method": true, "net_moment_μB_per_formula_unit": 0.0, "site_moments_μB": {"Np1": [0.99, -0.99], "Np2": [1.74, -1.74], "O4": [0.05, -0.05], "O3": [0.05, -0.05]}, "with_spin_orbit": {"sizes_of_spin_moments_μB": {"Np": {"from": 0.91, "to": 1.64}}}, "without_it_on_the_same_k_points": {"sizes_of_spin_moments_μB": {"Np": {"from": 0.99, "to": 1.74}}}, "list_of_orders": [{"order": "the ground state's order (spins opposed in all of the Np1–Np2 pairs at 4.04 Å, all of the Np1–Np1 pairs at 4.13 Å, all of the Np2–Np2 pairs at 4.13 Å, none of the Np1–Np2 pairs at 4.16 Å and all of the Np1–Np1 pairs at 5.65 Å)", "energy_meV_per_magnetic_atom": -12.8}, {"order": "spins opposed in all of the Np1–Np2 pairs at 4.04 Å, all of the Np1–Np1 pairs at 4.13 Å, all of the Np2–Np2 pairs at 4.13 Å, all of the Np1–Np2 pairs at 4.16 Å and none of the Np1–Np1 pairs at 5.65 Å", "energy_meV_per_magnetic_atom": -12.0}, {"order": "spins opposed in all of the Np1–Np2 pairs at 4.04 Å, none of the Np1–Np1 pairs at 4.13 Å, none of the Np2–Np2 pairs at 4.13 Å, none of the Np1–Np2 pairs at 4.16 Å and all of the Np1–Np1 pairs at 5.65 Å", "energy_meV_per_magnetic_atom": -7.7}, {"order": "parallel spins", "energy_meV_per_magnetic_atom": 0}]}, "ground_state": {"method": "r²SCAN+U", "program": "dft", "energy_above_hull_meV_per_atom": 69}, "notes_on_the_results": {"notes": ["By their coarse meshes of k-points, the list's energies can be several meV off.", "The crystal's relaxation began in space group I4/mmm with 17 atoms in the primitive cell, and didn't keep that symmetry.", "Spins are opposed in all of the Np1–Np2 pairs at 4.04 Å and in all of the Np1–Np1 pairs at 4.13 Å. The spins form alternating (1 1 −1) layers, 2.9 Å apart. In the usual tetragonal axes of the undistorted crystal, they are (101) layers. The pairs that O bridges at over 140° are Np–O–Np at 4.04 Å (153°) and 4.13 Å (148 to 154°), all opposed; and Np–O–Np at 4.16 Å (153°), all parallel.", "This is the lowest state found from 19 collinear starts. The list's distances and energies, per Np, are from rougher runs with fewer k-points, on the structure relaxed from parallel spins. With the full k-points, and relaxed only where that promised a gain, this state lies 12.9 meV per Np below parallel spins. Relaxing this order promised next to no gain, so its structure is the one to which the parallel start relaxed. The list leaves out further states, from −7.4 up.", "The electrons with a U may settle in several states, and this is the lowest that a search found in this cell. The orbitals with a U have less symmetry than the starting structure, and the atoms were free to follow."]}}